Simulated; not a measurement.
{"film": "amorphous InGaZnO₄", "defect": "one N in place of an O", "series": "N atoms in place of O in amorphous InGaZnO₄, from site to site", "method": "Plane-wave PAW DFT in our DFT code, at the one k-point (¼, ¼, ¼) and at the film's own fixed lattice. r²SCAN found the structures, with the middle of a smooth cutoff at 330 eV in the searches and then at 540 eV. HSE06, DD-PBE0 and HISS are single points at those structures, at 510 eV. DD-PBE0 has 1/ε∞ = 0.276 of exact exchange, by the film's calculated ε∞, and HISS is a double range-separated hybrid. An even number of electrons was relaxed without spin, and then tested for a lower magnetic state in r²SCAN, but not in the hybrids. \"HSE06, relaxed\" is no single point, but has each structure converged again in HSE06. At each charge DFT relaxed starting structures about the site. Where a first round of those gave a form of the wanted sort, with an even number of electrons, a learned potential proposed more. The lowest form of that sort was taken, which needn't be the lowest in the cell. Where hops were searched, it then settled, step by step, into any lower minimum that it reaches with its charge kept, either over less than 0.2 eV or, if that minimum is no hop away, by a way no higher than its lowest hop. The film wasn't annealed about it. At −1 it's the ion N³⁻ at the chosen O's site, or within 2.5 Å of it. At 0 that N has one hole, and at +1 it's bonded to a neighbouring O, wherever the two then lie. A lone N with two holes, or one that is bonded to several O, wasn't searched. A single hole counts as trapped if two atoms have at least 0.45 of its spin in r²SCAN, by Hirshfeld's moments. r²SCAN tends to spread a hole, and to distort the film too little about it. It may find none where a hybrid would, and the hybrids' single points may bind one too weakly. That, or a missed form, would make the correlation energy U too low. A formation energy has the Fermi level at the same method's conduction edge, counts N from ½N₂ and O from ½O₂ at rest, and has Kumagai and Oba's correction for a charge's images. A level (q/q′) is the Fermi level at which those charges' lowest forms tie. Unless they say otherwise, levels are counted from the same method's conduction edge in the perfect cell, with its atoms at rest, so a positive one is in the band. The valence edge is that cell's highest filled level, and a level under it means that the holes would rather be in the band. Two charges' forms may lie at different places, and what is calculated from both then includes the energy of that move. The edges are from a 2×2×2 mesh through Γ. Electrons that spread over more than a quarter of the atoms are the band's, and give no value. Atoms' charges and spins, lengths and harmonic wavenumbers are r²SCAN's, the last with all but the defect's own atoms held. A free energy adds the ideal gases, those atoms' modes and an O₂'s spin states, less the chosen O's three modes for each O of the film that those atoms include or replace, and no other change in the film's vibrations or edges. To see whether the glass itself had relaxed, each of r²SCAN's forms was undone and relaxed, which can miss a gain. A form one hop away wasn't, and may include one. It's the end of a hop that was recorded, and others may end lower. In, Ga and Zn count as bonded to O, F or N within 2.65, 2.35 and 2.5 Å, and to Cl within 0.35 more. Two anions are bonded within 2.1 Å, or 2.3 with Cl. A metal's count of O leaves out an added O₂. Its bond to O is broken or made if it passes that length by 0.15 Å on both sides. Coordinates are in Å from the middle of the defect's anions, or from the O that has most of a lone hole, as are a form's distances to the chosen site and to other forms. The film's change leaves out any atom that is added or taken out, with its bonds.", "film's_making": "The film is modelled by 8 cubic, periodic and stoichiometric cells of 168 atoms, with no surface and no hydrogen of their own. A learned potential cooled each from a melt, at 10 K/ps from 1,900 to 700 K, at no pressure. r²SCAN relaxed the cells to zero pressure, though a cube keeps a shear stress of about 1 GPa, and aged them: it put a vacancy (neutral, and +2) or a proton at each O, or a hydride beside each metal atom, relaxed, undid that and relaxed again, and kept any form that was over 0.04 eV lower with no O–O or metal–metal bond. A wider search can still find lower ones. A sputtered or ALD film isn't made so, and its structure may differ.", "known_errors": "At 30 sites of ten such defects in three compositions, r²SCAN's search was repeated with up to twice the starts and other random shakes. Of their 55 forms, 51 kept their energy within 0.05 eV. The other four differed by 0.3 to 0.5 eV (20 to 35% of r²SCAN's mean gap), two each way, so a search can miss a lower form. In cells four times as large, relaxed again in r²SCAN at the lower cutoff and with no new search, 55 formation energies moved by 0.13 eV, and 39 levels by 0.12 (root mean squares; both about 9% of that gap). Those of charged added O, of two holes and of two trapped electrons moved by up to 0.5. At the same structures, 16 r²SCAN levels differed in VASP by 0.04 eV, and 47 formation energies by 0.08 (root mean squares; 3 and 6% of that gap). From each method's conduction edge, 27 two-electron levels of added O, and of N, F or Cl in an O's place, lay on average 0.60 eV higher in r²SCAN than in the RPA with G₀W₀'s edge, and 0.42 higher in HSE06 (20 and 14% of G₀W₀'s gap). DD-PBE0's and HISS's differed from the RPA's by 2 and 4% of it (root mean squares).", "lab_check": "No energy or level of this defect in an amorphous film was compared with a measurement, so those and their trends with composition are unchecked. In crystals, the enthalpies of making Zn₃N₂, GaN and InN from their metals' oxides and N₂, with O₂ given off, were compared with measured ones, at 298 K and with r²SCAN's harmonic modes. HSE06's were 8% too low (0.39 eV for each N; a root mean square), which misses our bar of 0.2 eV, DD-PBE0's 8%, r²SCAN's 6% and HISS's 3%. HSE06's changes between metals were off by 22% of the measured changes, within our bar of 50%. In crystalline ZnO, the (0/−1) level's depth under the conduction edge was compared with a measured optical threshold. HSE06's was 45% too shallow (0.95 eV), which misses our bar of 0.3 eV, r²SCAN's 72%, DD-PBE0's 30% and HISS's 27%, though a threshold can overstate a level's depth. There HSE06 puts most of the neutral form's hole on N, as is observed. The level's change between oxides is unchecked. HSE06's gap of amorphous InGaZnO₄ is 21% under measured ones, and DD-PBE0's and HISS's are 8 to 9% over.", "cell": {"atoms": "In24 Ga24 Zn24 O96", "side_Å": 12.92, "film's_density_g/cm³": 5.84}, "site": "cell 8, site 155 (In3Zn), an O that was chosen at random, apart from its cell's others", "that_O_in_the_perfect_film": {"its_metals_(and_how_many_O_each_has)": "In at 2.06 Å (4 O), Zn at 2.16 Å (5 O), In at 2.21 Å (6 O), In at 2.24 Å (6 O)", "Bader_charge_e": -1.27, "electron's_potential_energy_over_the_mean_at_O_eV": 0.2, "atoms_within_3.5_Å_of_it_xyz": "O 0.00 0.00 0.00; In 1.61 -1.28 -0.14; Zn -0.53 0.45 2.05; In -0.59 0.91 -1.93; In -1.97 -1.06 -0.01; O -1.33 -1.11 -2.18; O 1.26 -0.44 2.46; O -2.46 1.04 -0.93; O -0.69 -2.73 -0.28; O -1.20 2.24 1.58; Zn 0.49 2.84 0.87; O -0.12 2.82 -1.06; O -2.36 -0.51 2.00; O 3.17 -0.17 -1.07; O 2.25 2.05 1.50; O 1.09 0.55 -3.21"}, "cell's_gap_eV": {"r²SCAN": 1.45, "HSE06": 2.57, "DD-PBE0": 3.51, "HISS": 3.45, "HSE06, relaxed": 2.63}, "calculated_static_permittivity_in_the_correction": 13.1, "charges": [{"charge": "+1", "starting_structures": "33, of which 1 shared their charge with a band, or had no bond to hold it", "it_is": "N bonded to an O", "bonds": ["O–N at 1.557 Å"], "its_anions": [{"atom": "O", "its_metals_(and_how_many_O_each_has)": "Ga at 1.89 Å (4 O), In at 2.20 Å (6 O)", "Bader_charge_e": -0.93}, {"atom": "N", "its_metals_(and_how_many_O_each_has)": "Zn at 1.95 Å (3 O), In at 2.13 Å (3 O)", "Bader_charge_e": -0.86}], "from_the_chosen_site_Å": 2.04, "film's_change": {"furthest_move": "Zn by 0.42 Å", "bonds_made": "1 Zn–O"}, "atoms_within_3.5_Å_xyz": "O 0.43 -0.21 0.62; N -0.43 0.21 -0.62; Zn -1.94 0.90 0.40; Ga 1.49 1.26 1.15; In 0.66 -1.03 -1.97; In -0.53 -1.59 2.04; O 1.36 2.40 -0.24; O -1.62 0.38 2.34; O 1.76 -2.27 -0.83; Zn -0.48 3.01 -0.81", "its_own_atoms'_wavenumbers_cm⁻¹": [681, 644, 536, 332, 291, 212], "highest_filled_Kohn–Sham_level,_where_it's_over_the_valence_edge_and_lies_at_the_defect,_from_the_conduction_edge_eV": {"r²SCAN": -0.92, "HSE06": -1.87, "DD-PBE0": -2.8, "HISS": -2.75, "HSE06, relaxed": -1.73}, "formation_energy_eV": {"r²SCAN": 6.24, "HSE06": 6.39, "DD-PBE0": 6.84, "HISS": 7.07, "HSE06, relaxed": 6.41}, "of_which_the_images'_correction_in_r²SCAN_eV": 0.1, "to_add_for_a_free_energy_eV": {"against": "1 bar of N₂ and 0.2 bar of O₂"}}, {"charge": "0", "starting_structures": "7, of which 1 shared their charge with a band, or had no bond to hold it", "its_anions": [{"atom": "N", "its_metals_(and_how_many_O_each_has)": "In at 2.09 Å (3 O), Zn at 2.17 Å (4 O), In at 2.23 Å (5 O), In at 2.30 Å (5 O)", "Bader_charge_e": -1.15, "spin": 0.72}], "atoms_with_at_least_0.1_of_the_hole's_spin": [{"atom": "N", "its_metals_(and_how_many_O_each_has)": "In at 2.09 Å (3 O), Zn at 2.17 Å (4 O), In at 2.23 Å (5 O), In at 2.30 Å (5 O)", "Bader_charge_e": -1.15, "spin": 0.72, "is_the_defect's_own_atom": true}], "from_the_chosen_site_Å": 0.06, "film's_change": {"furthest_move": "In by 0.13 Å"}, "atoms_within_3.5_Å_xyz": "N 0.00 0.00 0.00; In 1.71 -1.20 -0.14; Zn -0.56 0.44 2.05; In -0.62 0.96 -1.91; In -2.07 -0.99 0.01; O -1.38 -1.06 -2.15; O -0.78 -2.66 -0.26; O 1.26 -0.38 2.53; O -2.51 1.10 -0.93; O -1.22 2.25 1.60; O -0.17 2.90 -1.02; Zn 0.45 2.92 0.90; O -2.44 -0.46 2.03; O 2.21 2.10 1.51; O 3.26 -0.10 -1.09; O 1.08 0.61 -3.22; Ga -0.37 -2.66 -2.16", "formation_energy_eV": {"r²SCAN": 4.76, "HSE06": 4.81, "DD-PBE0": 4.82, "HISS": 4.91, "HSE06, relaxed": 4.81}}, {"charge": "−1", "starting_structures": "43", "it_is": "a nitride ion", "its_anions": [{"atom": "N", "its_metals_(and_how_many_O_each_has)": "Zn at 1.97 Å (3 O), In at 2.09 Å (3 O), In at 2.17 Å (4 O), In at 2.23 Å (5 O)", "Bader_charge_e": -1.52}], "from_the_chosen_site_Å": 0.34, "film's_change": {"furthest_move": "O by 1.45 Å", "move_over_0.5_Å": "2 O and 1 Ga", "bonds_broken": "1 In–O, 1 Ga–O and 2 Zn–O", "bonds_made": "1 In–O, 1 Ga–O and 2 Zn–O"}, "atoms_within_3.5_Å_xyz": "N 0.00 0.00 0.00; Zn -0.76 0.63 1.70; In 1.58 -1.25 -0.54; In -0.43 0.94 -1.90; In -1.97 -1.01 -0.28; O -1.30 -0.92 -2.51; O -0.88 -2.76 -0.74; Zn 0.48 2.91 0.65; O -2.44 1.23 -1.30; O -1.31 2.47 1.25; O -2.54 -0.41 1.70; O -0.12 2.97 -1.30; O 2.24 2.09 1.27; O 3.13 -0.08 -1.43", "its_own_atoms'_wavenumbers_cm⁻¹": [646, 530, 395], "highest_filled_Kohn–Sham_level,_where_it's_over_the_valence_edge_and_lies_at_the_defect,_from_the_conduction_edge_eV": {"r²SCAN": -1.09, "HSE06": -1.99, "DD-PBE0": -2.91, "HISS": -2.78, "HSE06, relaxed": -2.08}, "formation_energy_eV": {"r²SCAN": 4.01, "HSE06": 3.74, "DD-PBE0": 3.37, "HISS": 3.6, "HSE06, relaxed": 3.7}, "of_which_the_images'_correction_in_r²SCAN_eV": 0.09, "to_add_for_a_free_energy_eV": {"against": "1 bar of N₂ and 0.2 bar of O₂", "100 °C": -0.05}}], "between_the_charges'_forms_in_r²SCAN_Å": {"+1 and 0": 2.0, "+1 and −1": 1.8, "0 and −1": 0.3}, "levels_from_the_conduction_edge_eV": {"(+1/−1)": {"r²SCAN": -1.12, "HSE06": -1.33, "DD-PBE0": -1.74, "HISS": -1.73, "HSE06, relaxed": -1.36}, "(+1/0)": {"r²SCAN": -1.49, "HSE06": -1.58, "DD-PBE0": -2.02, "HISS": -2.15, "HSE06, relaxed": -1.6}, "(0/−1)": {"r²SCAN": -0.75, "HSE06": -1.07, "DD-PBE0": -1.45, "HISS": -1.32, "HSE06, relaxed": -1.11}}, "those_levels_over_the_valence_edge_eV": {"(+1/−1)": {"r²SCAN": 0.33, "HSE06": 1.24, "DD-PBE0": 1.78, "HISS": 1.72, "HSE06, relaxed": 1.27}, "(+1/0)": {"r²SCAN": -0.04, "HSE06": 0.99, "DD-PBE0": 1.49, "HISS": 1.3, "HSE06, relaxed": 1.03}, "(0/−1)": {"r²SCAN": 0.7, "HSE06": 1.5, "DD-PBE0": 2.06, "HISS": 2.14, "HSE06, relaxed": 1.52}}, "correlation_energy_U,_the_second_electron's_level_less_the_first's_eV": {"r²SCAN": 0.74, "HSE06": 0.51, "DD-PBE0": 0.57, "HISS": 0.84, "HSE06, relaxed": 0.49}, "stablest_of_these_charges_at_the_conduction_edge,_before_any_hop": {"r²SCAN": "−1", "HSE06": "−1", "DD-PBE0": "−1", "HISS": "−1", "HSE06, relaxed": "−1"}, "those_methods_agree_on_it": true, "formation_energy_of_this_site's_bare_vacancy,_before_any_settling_elsewhere,_by_charge_eV": {"+2": {"r²SCAN": 3.88, "HSE06": 4.16, "DD-PBE0": 5.03, "HISS": 5.28, "HSE06, relaxed": 4.21}, "0": {"r²SCAN": 3.43, "HSE06": 3.13, "DD-PBE0": 3.19, "HISS": 3.52, "HSE06, relaxed": 3.12}}, "energy_of_filling_it_from_½N₂,_with_electrons_at_the_conduction_edge_eV": {"from charge 0 to −1": {"r²SCAN": 0.58, "HSE06": 0.61, "DD-PBE0": 0.19, "HISS": 0.07, "HSE06, relaxed": 0.57}, "from charge +2 to −1": {"r²SCAN": 0.13, "HSE06": -0.42, "DD-PBE0": -1.65, "HISS": -1.69, "HSE06, relaxed": -0.52}}, "notes": ["At charge −1, the film doesn't go back once the defect is undone, but in r²SCAN stays 0.27 eV over where it began.", "In r²SCAN the level (+1/0) is under the valence edge, so that charge's holes would rather be in the band."], "note_on_the_runs": "A run of rough relaxations has up to four, with the time of all and the steps of the longest.", "run_times": ["rough r²SCAN relaxations of a search, in our DFT code, 44 runs (168 atoms): 80 to 2,321 s each on 4 vCPUs (AMD EPYC, Intel Xeon).", "relaxations with a learned potential, and not DFT, 2 runs (168 atoms): 7 to 11 s each on one shared H100.", "r²SCAN relaxation and single point, in our DFT code, 4 runs (168 atoms): 327 to 994 s each on 8 vCPUs (Intel Xeon).", "single points in HSE06, DD-PBE0, HISS, with the search for lower states, in our DFT code, 3 runs (168 atoms): 43 to 123 s each on one H100.", "HSE06 relaxation and single point, in our DFT code, 3 runs (168 atoms): 24 to 56 s each on one H100.", "r²SCAN force constants by finite differences, in our DFT code, 3 runs (168 atoms): 275 to 573 s each on 8 vCPUs (AMD EPYC, Intel Xeon).", "the molecule N₂ in each method, with its modes, in our DFT code (2 atoms): 578 s on 8 vCPUs (Intel Xeon).", "the molecule O₂ in each method, in our DFT code (2 atoms): 231 s on 8 vCPUs (AMD EPYC).", "rough r²SCAN relaxations of a search, in our DFT code (168 atoms): 45 s on 8 vCPUs (AMD EPYC).", "r²SCAN relaxation and single point, in our DFT code (168 atoms): 18 s on one H100.", "single points in HSE06, DD-PBE0, HISS, with the search for lower states, in our DFT code (168 atoms): 57 s on one H200.", "HSE06 relaxation and single point, in our DFT code (168 atoms): 29 s on one H200.", "single points in r²SCAN, HSE06, DD-PBE0, HISS, with the search for lower states, in our DFT code (168 atoms): 133 s on one H100.", "single points in HSE06, with the search for lower states, in our DFT code (168 atoms): 36 s on one H200."]}